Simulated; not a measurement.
{"formula": "Ag3(PO4)2", "space_group": "P-1", "property": "electric field gradients and quadrupole couplings", "method": {"name": "r²SCAN", "program": "dft", "known_error": "In our tests on 74 crystals, none a known magnet or with a U, 83 quadrupole couplings lay typically 10% from the measured ones, but small ones can be far off, and in four salts with nearly degenerate d orbitals Fe's Mössbauer splittings were mostly 1.6 to 3 times too large."}, "notes": ["The gradients are for atoms at rest. Vzz is the tensor's principal value of largest size. A coupling is the size of eQVzz/h, for the isotope's tabulated quadrupole moment Q (Stone, IAEA, INDC(NDS)-0833, 2021). A site's number counts its element's sites in the structure's order.", "The gradients are those of the magnetic state, whose order, uneven filling of the orbitals or slight distortion can give a site a gradient or an asymmetry that the structure's symmetry forbids. Where it makes a site's atoms differ, the largest is given. An NQR line leaves out the hyperfine field of that order, which would split it.", "The remaining notes are on the crystal's structure and ground state.", "Without a U, r²SCAN can turn an insulating oxide or halide with moments into a metal.", "r²SCAN can give a metal moments that are too large, or that the real one lacks, and can choose the wrong order."], "caution": "Some of these results are doubtful; see the notes after them.", "values": {"sites": {"Ag1": {"Vzz_1e21_V_per_m2": -2.6, "asymmetry": 0.95}, "Ag2": {"Vzz_1e21_V_per_m2": 9.52, "asymmetry": 0.5}, "P": {"Vzz_1e21_V_per_m2": -2.53, "asymmetry": 0.89}, "O1": {"Vzz_1e21_V_per_m2": 7.17, "asymmetry": 0.88, "Vzz_axis": "at 17° to its shortest bond (to P)", "isotope": "17O", "quadrupole_coupling_size_MHz": 4.44, "highest_NQR_line_MHz": 1.2}, "O2": {"Vzz_1e21_V_per_m2": -12.3, "asymmetry": 0.2, "Vzz_axis": "at 88° to its shortest bond (to P)", "isotope": "17O", "quadrupole_coupling_size_MHz": 7.59, "highest_NQR_line_MHz": 2.26}, "O3": {"Vzz_1e21_V_per_m2": -9.32, "asymmetry": 0.83, "Vzz_axis": "at 90° to its shortest bond (to P)", "isotope": "17O", "quadrupole_coupling_size_MHz": 5.77, "highest_NQR_line_MHz": 1.57}, "O4": {"Vzz_1e21_V_per_m2": -8.89, "asymmetry": 0.63, "Vzz_axis": "at 85° to its shortest bond (to P)", "isotope": "17O", "quadrupole_coupling_size_MHz": 5.5, "highest_NQR_line_MHz": 1.55}}}, "structure": {"cell": {"a": 4.988, "b": 5.794, "c": 6.541, "alpha": 75.61, "beta": 85.4, "gamma": 68.77}, "sites": [["Ag", "1a", 0, 0, 0], ["Ag", "2i", 0.2953, 0.2545, 0.3114], ["P", "2i", 0.3688, 0.337, 0.7815], ["O", "2i", 0.1933, 0.6094, 0.677], ["O", "2i", 0.239, 0.2332, -0.003], ["O", "2i", 0.3273, 0.675, 0.1716], ["O", "2i", 0.3719, 0.1512, 0.6449]], "relaxed_in": "r²SCAN", "starting_structure": "a calculated one from the Open Quantum Materials Database"}, "ground_state": {"method": "r²SCAN", "program": "dft", "energy_above_hull_meV_per_atom": 24, "magnetic_order": "antiferromagnetic", "kind_of_order_is_decided_in_this_method": false}, "notes_on_the_results": {"notes": ["By Löwdin's projections, O2's p orbital along the axis of Vzz holds 1.87 electrons, and the two across it 1.60 each on average; O3's p orbital along the axis of Vzz holds 1.83 electrons, and the two across it 1.62 each on average; O4's p orbital along the axis of Vzz holds 1.83 electrons, and the two across it 1.62 each on average. These counts move charge from anions to cations, so they compare only between sites with like neighbours, and to about 0.03 electron. In our tests such counts followed large changes of a gradient, but not always those of about 10%.", "At Ag1, Ag2 and P, a coarser mesh of k-points may change the gradient by up to a quarter, or by 0.04 × 10²¹ V/m² where it is small.", "Where the asymmetry is near 1, Vzz's sign and axis say little.", "The remaining notes are on the crystal's structure and ground state.", "The magnetic order is undecided, since the lowest states are too close to rank with confidence."]}, "run_times": {"this_property": ["r²SCAN single point with electric field gradients, 2 runs (26 atoms, spin-polarised): 89 s (324 k-points) and 1.7 min (189 k-points) on 16 vCPUs (AMD EPYC).", "r²SCAN single point (26 atoms, 270 k-points, spin-polarised): 2.7 min on 16 vCPUs (AMD EPYC).", "Together these used 94 vCPU-minutes."]}}